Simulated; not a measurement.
{"formula": "TbIrSi", "space_group": "Pnma", "property": "surface energy and work function", "of": {"face": "(1 0 0)", "terminations": ["2 Tb, with Ir at 1.06 Å beneath it as cut", "Ir, with Si at 0.31 Å beneath it as cut"]}, "method": {"name": "r²SCAN on a slab", "program": "our DFT code", "known_error": "In our r²SCAN tests, work functions were 0.2 eV too low on average and up to 0.7 (37 faces of 16 crystals), and five elements' mean surface energies within 21% of measurement; compounds' are untested."}, "notes": ["The surface stress is rough: in our test on one face of a metal, it went from 0.8 to 1.9 N/m with the mesh and the thickness.", "The cut breaks 19.2 Tb–Ir (2.98 to 3.33 Å), 16.0 Tb–Si (2.96 to 3.02 Å), 6.4 Ir–Si (2.46 Å) and 6.4 Tb–Tb (3.58 Å) bonds per nm², for the two new faces together.", "The slab's two sides differ, so its energy and stress are their means, and any pair of numbers is in the order of the terminations.", "The slab is bare and stoichiometric. A learned potential (PET-OMat) chose its cut and starting positions, from which r²SCAN relaxed it, with its middle held. A reconstruction may have been missed, and no other thickness was tried.", "The values leave out spin–orbit coupling.", "The remaining notes are on the crystal's structure and ground state.", "Tb is calculated as trivalent, with its 4f electrons held in the core, so their moment and levels are left out. Its PAW file is pslibrary's, regenerated with an added f projector that was set by agreement with VASP.", "The ground state's values with spin–orbit coupling are our DFT code's without it, plus the changes that VASP finds in r²SCAN, since our DFT code can't add it with our PAW files that hold 4f electrons in the core."], "structure": {"cell": {"a": 6.906, "b": 4.248, "c": 7.348}, "sites": [["Tb", "4c", 0.0031, 0.25, 0.1858], ["Ir", "4c", 0.3459, 0.25, 0.9317], ["Si", "4c", 0.1988, 0.25, 0.6088]], "relaxed_in": "r²SCAN", "starting_structure": "a calculated one from the Materials Project", "slab": {"atoms": 24, "thickness_A": 13.8, "surface_cell": {"a": 4.25, "b": 7.35, "gamma": 90.0}}}, "values": {"mean_surface_energy_J_per_m2": 1.83, "work_function_eV": [3.13, 5.1], "mean_tensile_surface_stress_averaged_over_directions_N_per_m": 2.3, "outer_atoms_move_out_from_slab_middle_A": [{"Tb": -0.11}, {"Ir": -0.4}]}, "ground_state": {"method": "r²SCAN", "program": "our DFT code", "energy_above_hull_meV_per_atom": 0, "magnetic_order_without_4f_moments": "none"}, "notes_on_the_results": {"notes": ["Another cut of this face gives 1.66 J/m²."]}, "run_times": {"this_property": ["The learned potential PET-OMat, first guess at the structure, which DFT may not use (12 atoms): 8 s on 4 vCPUs (Intel Xeon).", "The learned potential PET-OMat, screening and relaxations of candidate slabs, 3 runs (at most 112 atoms): from 38 s (1 face) to 3.5 min (14 faces) on 16 vCPUs (AMD EPYC), summing to 4.8 min.", "Our DFT code, r²SCAN relaxation in a fixed cell, 4 runs (cell with vacuum): from 43 s (24 atoms, 45 k-points, 5 steps) to 74 s (24 atoms, 45 k-points, 6 steps) on 16 vCPUs (Intel Xeon), summing to 3.9 min.", "Our DFT code, r²SCAN single point, 7 runs: from 19 s (12 atoms, 1,040 k-points) to 1.9 min (36 atoms, 78 k-points, cell with vacuum) on 16 vCPUs (Intel Xeon), summing to 6.1 min.", "Together these used 3.9 vCPU-hours.", "These runs were for 4 cuts of its faces together."]}}